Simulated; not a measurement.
{"formula": "Fe2N", "space_group": "P-1", "property": "magnetic moments under pressure", "method": {"name": "r²SCAN, from cells of slightly less and more volume with the shape and atoms relaxed, at 0 K", "program": "dft", "known_error": "In our tests of r²SCAN on three strongly magnetic metals, the net moment's fall with pressure was within 12% of the measured one in two of them, but three times too small in YFe₂, and in 29 crystals whose d ln m/d ln V was 1 or more, another meta-GGA found no magnetic order in half, and typically differed by a factor of two in the rest."}, "notes": ["The remaining notes are on the crystal's structure and ground state.", "r²SCAN can give a metal moments that are too large, or that the real one lacks, and can choose the wrong order."], "values": {"log_moment_slope_with_log_volume": 0.75, "hydrostatic_bulk_modulus_GPa": 169}, "measured": ["Measured on Fe2N (ζ, Pbcn): bulk modulus 162 GPa."], "structure": {"cell": {"a": 4.421, "b": 4.931, "c": 5.632, "alpha": 87.57, "beta": 89.12, "gamma": 89.86}, "sites": [["Fe", "2i", 0.2328, 0.0753, 0.1154], ["Fe", "2i", 0.239, 0.612, 0.8837], ["Fe", "2i", 0.2585, 0.5782, 0.3836], ["Fe", "2i", 0.2645, 0.073, 0.6258], ["N", "2i", 0.0036, 0.2587, 0.3777], ["N", "2i", 0.4965, 0.7352, 0.1419]], "relaxed_in": "r²SCAN", "starting_structure": "a calculated one from the Materials Project"}, "ground_state": {"method": "r²SCAN", "program": "dft", "energy_above_hull_meV_per_atom": 88, "magnetic_order": "ferrimagnetic"}, "notes_on_the_results": {"notes": ["With 2% less and more volume (steps of 0.02 in ln V), and the shape and atoms relaxed, in the same magnetic order, the pressure changes by +3.51 and −3.26 GPa, which is a bulk modulus of 169 GPa. Each 1% of volume changes a by 0.33%, b by 0.36% and c by 0.31%, and the angles too.", "The integral of the spin density's size, which is 2.06 μB per atom, changes by −1.58% when squeezed and by +1.44% when stretched, so d ln m/d ln V is 0.75. The net moment changes by −0.011 and +0.008 μB per formula unit.", "The remaining notes are on the crystal's structure and ground state.", "The crystal's relaxation began in space group Pbcn with 12 atoms in the primitive cell, and didn't keep that symmetry."]}, "run_times": {"this_property": ["r²SCAN relaxation in a fixed cell, 9 runs (12 atoms, 720 k-points, spin-polarised): from 89 s (2 steps) to 3.6 min (7 steps) on 16 vCPUs, summing to 20 min."]}}